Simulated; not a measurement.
{"formula": "La2TaMoN5", "space_group": "P2_1", "property": "band gap", "method": {"name": "HSE06, without phonons or spin–orbit coupling, but for the values that name the coupling", "program": "dft", "known_error": "In our tests on 27 semiconductors to which it gave under 1 eV, HSE06 missed the measured gap by 0.2 eV on average."}, "notes": ["The change that spin–orbit coupling makes to the gap is from HSE06 made self-consistent with it.", "Coordinates of k are in the reciprocal axes of the conventional cell."], "caution": "The crystal's structure or ground state is in some doubt; see the notes after the results.", "structure": {"cell": {"a": 3.497, "b": 10.803, "c": 6.97, "beta": 102.82}, "sites": [["La", "2a", 0.049, 0, 0.2198], ["La", "2a", 0.067, 0.3688, 0.2814], ["Ta", "2a", 0.3473, 0.6635, 0.4236], ["Mo", "2a", 0.3984, 0.2134, 0.9262], ["N", "2a", 0.1015, 0.6289, 0.1024], ["N", "2a", 0.3843, 0.0042, 0.5588], ["N", "2a", 0.2069, 0.2672, 0.6203], ["N", "2a", 0.4439, 0.6783, 0.7236], ["N", "2a", 0.5068, 0.8779, 1.0073]], "relaxed_in": "r²SCAN", "starting_structure": "a calculated one from the Alexandria database"}, "values": {"band_gap_eV": 0.23, "gap_type": "indirect", "valence_top_at": "zone-boundary point k = (0.5, 0, −0.5)", "conduction_bottom_at": "Γ", "least_direct_gap_eV": 0.45, "least_direct_gap_at": "zone-boundary point k = (0.5, 0, −0.5)", "band_gap_with_spin_orbit_eV": 0.21, "least_direct_gap_with_spin_orbit_eV": 0.46}, "ground_state": {"method": "r²SCAN", "program": "dft", "energy_above_hull_meV_per_atom": 100, "band_gap_eV": 0.0, "band_gap_with_spin_orbit_eV": 0.0, "magnetic_order": "none"}, "notes_on_the_results": {"notes": ["The remaining notes are on the crystal's structure and ground state.", "The crystal's relaxation moved far from the starting structure.", "The ground state's bands, in r²SCAN, touch or overlap only slightly, and that functional can close a real gap."]}, "run_times": {"this_property": ["HSE06 single point with band energies, 6 runs (18 atoms): from 15 s (20 k-points, bands at 5 k-points) to 2.0 min (64 k-points, bands at 4 k-points) on 16 vCPUs, summing to 6.1 min.", "HSE06 single point, 3 runs (18 atoms): from 12 s (20 k-points) to 94 s (48 k-points) on 16 vCPUs, summing to 2.3 min.", "HSE06+SOC single point with band energies, 2 runs (18 atoms, 48 k-points): 5.0 min (bands at 5 k-points) and 6.2 min (bands at 2 k-points) on 32 vCPUs (Intel Xeon).", "Together these used 8.2 vCPU-hours."]}}